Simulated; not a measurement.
{"formula": "Na2CaHfO4", "space_group": "P2/m", "property": "spin–orbit splittings at the band edges", "method": {"name": "r²SCAN with spin–orbit coupling", "program": "dft", "known_error": "In our tests on 11 semiconductors with no atom heavier than tellurium, r²SCAN's split-off energies were typically 5% under the measured ones (in Carrier and Wei, arXiv:cond-mat/0403409), while its gaps are usually too narrow, and its spin splittings have had only one test against measurement (Sakano et al., arXiv:1205.3005)."}, "notes": ["The bands, and so the gap, were made self-consistent with spin–orbit coupling, with no atom moved.", "The crystal has an inversion, which with time reversal keeps every level twofold, so no band's spins are split.", "The remaining notes are on the crystal's structure and ground state.", "The gap in r²SCAN is typically 20 to 30% too narrow, by our tests."], "structure": {"cell": {"a": 5.774, "b": 3.257, "c": 5.772, "beta": 109.57}, "sites": [["Na", "1a", 0, 0, 0], ["Na", "1e", 0.5, 0.5, 0], ["Ca", "1f", 0, 0.5, 0.5], ["Hf", "1g", 0.5, 0, 0.5], ["O", "2m", 0.2709, 0, 0.7089], ["O", "2n", 0.286, 0.5, 0.2909]], "relaxed_in": "r²SCAN", "starting_structure": "a calculated one from the Alexandria database"}, "values": {"r²SCAN_gap_without_the_coupling_eV": 4.27, "r²SCAN_gap_with_the_coupling_eV": 4.27, "valence_top_at": "Γ", "conduction_bottom_at": "Γ", "valence_spin_splitting_meV": 0, "valence_spin_splitting_coefficient_α_eV_Å": 0, "conduction_spin_splitting_meV": 0, "conduction_spin_splitting_coefficient_α_eV_Å": 0}, "ground_state": {"method": "r²SCAN", "program": "dft", "energy_above_hull_meV_per_atom": 38, "magnetic_order": "none"}, "notes_on_the_results": {"notes": ["Without the coupling, neither edge is a threefold level that lies clear of the other bands, so no split-off energy is given."]}, "run_times": {"this_property": ["r²SCAN+SOC single point with band energies (8 atoms, 96 k-points, with a search for the band edges over many further k-points): 9 s on 16 vCPUs (Intel Xeon)."]}}